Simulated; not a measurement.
{"formula": "K3MoF6", "space_group": "Fm-3m", "property": "refractive index and optical absorption", "method": {"name": "r²SCAN+U by independent particles, moved to HSE06's gap, without excitons, local fields, phonons or spin–orbit coupling", "program": "dft", "known_error": "We have no test on magnets, and in our tests on 54 other crystals with direct gaps over 1.2 eV, it missed the refractive index measured below the gap by 3% on average."}, "notes": ["In a magnet one shift for all transitions is crude, and those within an ion's own shell, which colour many such crystals, are missing.", "The onsets share the error of HSE06's gap. In our one test on a magnet of a 4d or 5d metal HSE06's gap was about 2 eV wider than the measured one, and in 44 magnetic insulators of 3d metals it missed by 0.7 eV on average.", "The remaining notes are on the crystal's structure and ground state.", "A real form can lie above another if it is made at high pressure or temperature. DFT can also misrank two forms, as r²SCAN puts rutile above anatase, and hcp Co above bcc.", "The gap in r²SCAN+U may be too narrow, but a U on Mo or W can also open a gap in a crystal that is really a metal.", "r²SCAN+U can choose the wrong magnetic order, or give one to a crystal that really has none."], "caution": "The crystal's structure or ground state is in some doubt; see the notes after the results.", "values": {"refractive_index_at_long_wavelengths": 1.46, "electronic_permittivity": 2.13, "refractive_index_at_589_nm": 1.47, "abbe_number": 66, "onset_of_direct_absorption_at_1_per_μm_eV": 7.23, "onset_above_band_gap_eV": 3.73, "onset_of_direct_absorption_at_10_per_μm_eV": 7.95, "direct_absorption_at_589_nm_per_μm": 0, "efficiency_of_an_ideal_solar_cell_0.5_μm_thick_by_direct_absorption_percent": 0.0}, "structure": {"cell": {"a": 9.022}, "sites": [["K", "4a", 0, 0, 0], ["K", "8c", 0.25, 0.25, 0.25], ["Mo", "4b", 0.5, 0.5, 0.5], ["F", "24e", 0.2725, 0, 0]], "relaxed_in": "r²SCAN+U (U = 2.7 eV on Mo)", "starting_structure": "a calculated one from the Materials Project"}, "ground_state": {"method": "r²SCAN+U", "program": "dft", "energy_above_hull_meV_per_atom": 55, "magnetic_order": "ferromagnetic", "kind_of_order_is_decided_in_this_method": false}, "notes_on_the_results": {"notes": ["Every transition is moved down by 0.07 eV, which makes the least direct gap 3.63 eV, as in HSE06. The band gap in HSE06 is 3.50 eV, and without phonons nothing is absorbed between the two.", "The transition across r²SCAN+U's least direct gap, at Γ, is forbidden or nearly so: its Kane energy 2|p|²/m is under 0.01 eV. No transition at that point up to 3.0 eV higher has a mean Kane energy of 1 eV.", "Direct absorption that is under 1 per μm, but can still matter in a thick piece, begins at the least direct gap of 3.63 eV.", "Up to 11 eV, the mean ε₂, smoothed, has peaks of 2.6 at 8.9 eV, 2.3 at 9.4 eV and 2.5 at 10.1 eV.", "The remaining notes are on the crystal's structure and ground state.", "The crystal lies 55 meV per atom above another structure of this formula, one from our own calculations in space group P2_1/c.", "The magnetic order is undecided, since the lowest states are too close to rank with confidence.", "The gap depends on the order: in r²SCAN+U and on the same k-points, another state, with opposed spins and no net moment, has a gap that is 0.08 eV wider."]}, "run_times": {"this_property": ["HSE06 single point with band energies (10 atoms, 3×3×3 k-mesh, bands at 2 k-points, spin-polarised): 20 s on 16 vCPUs (AMD EPYC).", "PBEsol+U single point (10 atoms, 16 k-points, spin-polarised): 2 s on 4 vCPUs (AMD EPYC).", "HSE06 single point (10 atoms, 3×3×3 k-mesh, spin-polarised): 9 s on 16 vCPUs (AMD EPYC).", "r²SCAN+U single point with independent-particle optics, 2 runs (10 atoms, 6×6×6 k-mesh, spin-polarised): 13 s (1 k-point for the optics, 26 empty bands) and 82 s (42 empty bands) on 4 vCPUs (AMD EPYC).", "Together these used 14 vCPU-minutes."]}}